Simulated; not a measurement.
{"formula": "Ba2YFeO6", "space_group": "Fm-3m", "property": "phonon spectrum", "method": {"name": "harmonic phonons by finite displacements in r²SCAN+U", "program": "The DFT code for the forces and phonopy 4.13 for the interpolation, with our own scripts for the force constants and sums", "known_error": "In our tests of r²SCAN on magnetic insulators, mostly with a U, the highest optical frequency at Γ, without any longitudinal shift, was typically 1% from the measured one and at worst 35% (17 crystals), and the entropy, which lacks the spins' part, up to 22% too low (4)."}, "notes": ["The force constants are from frozen waves at 4 distinct wavevectors, on a superlattice that is at least 11 Å across.", "Its magnetic state has less symmetry than its space group, as has any distortion that comes with it, which can split modes, and where it makes two kinds of one named point, the softer is listed.", "The LO–TO splitting is from Born charges and ε∞ found by perturbation theory with PBEsol+U, on the crystal as relaxed in PBEsol+U, with a U of 3.5 eV on Fe, so the longitudinal modes and the highest frequency are less sure than the rest.", "The sums over the modes are given whether or not the crystal survives to each temperature, and leave out anharmonicity, thermal expansion and the spins' part.", "An instability between the calculated wavevectors could be missed, as could a weak one to a uniform strain.", "The Debye temperature is that of a Debye spectrum with the same mean frequency, and can lie far from the usual one, which rests on the sound waves.", "The dispersion's lines are in the reciprocal axes of the conventional cell, and run from Γ up to the wave that doubles the primitive cell. A point with * is interpolated, which is least sure for the lowest branches, and can make a real mode imaginary. At ζ = 0 the longitudinal modes have their shift for that direction. The moments make some equivalent directions unlike. Each line is only one of those, and its indices don't say which.", "The remaining notes are on the crystal's structure and ground state.", "In our tests on oxides, the gap in r²SCAN with a U missed measured ones by 0.5 eV on average, and was about as often too wide as too narrow.", "r²SCAN+U can choose the wrong magnetic order, or give one to a crystal that really has none."], "caution": "The crystal's structure or ground state is in some doubt; see the notes after the results.", "structure": {"cell": {"a": 8.201}, "sites": [["Ba", "8c", 0.25, 0.25, 0.25], ["Y", "4a", 0, 0, 0], ["Fe", "4b", 0.5, 0.5, 0.5], ["O", "24e", 0.2708, 0, 0]], "relaxed_in": "r²SCAN+U (U = 2.5 eV on Fe)", "starting_structure": "a calculated one from the Alexandria database"}, "values": {"has_imaginary_modes": false, "highest_frequency_cm-1": 696, "optical_frequencies_at_gamma_cm-1": [117, 117, 117, 128, 129, 129, 140, 140, 140, 223, 223, 224, 273, 273, 275, 394, 394, 394, 400, 400, 400, 457, 460, 504, 504, 505, 694], "frequencies_at_zone_boundary_cm-1": {"L": [88, 88, 101, 101, 101, 104, 172, 175, 175, 185, 185, 217, 217, 217, 243, 257, 306, 306, 379, 380, 399, 399, 429, 452, 473, 474, 508, 508, 666, 690], "X": [91, 93, 93, 95, 95, 142, 146, 146, 154, 170, 227, 227, 231, 231, 240, 282, 282, 300, 367, 367, 414, 414, 436, 452, 466, 490, 490, 501, 605, 672]}, "dispersion_cm-1": {"(ζ, 0, 0)": {"ζ = 0": [0, 0, 0, 118, 118, 118, 128, 129, 129, 140, 140, 150, 223, 224, 273, 273, 275, 297, 394, 394, 394, 400, 400, 430, 457, 460, 504, 505, 645, 694], "ζ = 1/2*": [67, 67, 105, 108, 110, 110, 142, 143, 143, 175, 176, 182, 232, 233, 246, 281, 282, 287, 376, 377, 411, 411, 416, 445, 469, 470, 503, 503, 643, 688], "ζ = 1": [91, 93, 93, 95, 95, 142, 146, 146, 155, 171, 226, 227, 231, 231, 240, 283, 283, 300, 366, 367, 414, 415, 436, 452, 468, 491, 491, 501, 605, 672]}, "(ζ, ζ, 0)": {"ζ = 0": [0, 0, 0, 118, 118, 118, 128, 129, 129, 140, 140, 150, 223, 224, 273, 273, 275, 297, 394, 394, 394, 400, 400, 430, 457, 460, 504, 505, 645, 694], "ζ = 1/2*": [79, 81, 98, 105, 109, 115, 156, 174, 176, 184, 186, 195, 209, 241, 241, 272, 290, 306, 383, 384, 390, 397, 441, 447, 468, 478, 502, 504, 658, 680], "ζ = 1": [91, 93, 93, 95, 95, 142, 146, 146, 154, 170, 227, 227, 231, 231, 240, 282, 282, 300, 367, 367, 414, 414, 436, 452, 466, 490, 490, 501, 605, 672]}, "(ζ, ζ, ζ)": {"ζ = 0": [0, 0, 0, 118, 118, 118, 128, 129, 129, 140, 140, 150, 223, 224, 273, 273, 275, 297, 394, 394, 394, 400, 400, 430, 457, 460, 504, 505, 645, 694], "ζ = 1/4*": [60, 60, 94, 109, 112, 112, 150, 155, 155, 158, 158, 159, 224, 225, 267, 282, 289, 290, 385, 385, 401, 401, 412, 442, 466, 468, 506, 506, 652, 696], "ζ = 1/2": [88, 88, 101, 101, 101, 104, 172, 175, 175, 185, 185, 217, 217, 217, 243, 257, 306, 306, 379, 380, 399, 399, 429, 452, 473, 474, 508, 508, 666, 690]}}, "density_of_states": {"bin_width_cm-1": 40, "percent_of_modes": [0, 2, 17, 6, 12, 10, 6, 7, 0, 10, 6, 10, 8, 0, 0, 1, 5, 1]}, "mean_frequency_cm-1": 297, "mean_frequency_by_element_cm-1": {"Ba": 107, "Y": 199, "Fe": 332, "O": 371}, "debye_temperature_of_the_mean_frequency_K": 570, "widest_gap_cm-1": 97, "branch_groups": [{"branches": 18, "range_cm-1": [0, 307], "kinetic_energy_percent": {"O": 44, "Ba": 33, "Y": 16}}, {"branches": 10, "range_cm-1": [366, 508], "kinetic_energy_percent": {"O": 82, "Fe": 17}}, {"branches": 2, "range_cm-1": [605, 696], "kinetic_energy_percent": {"O": 95}}], "zero_point_energy_meV_per_atom": 55.3, "vibrational_free_energy_meV_per_atom": {"50 K": 55, "100 K": 53, "200 K": 42, "298 K": 22, "600 K": -76, "1000 K": -264}, "vibrational_entropy_J_per_K_mol_atoms": {"50 K": 1.6, "100 K": 6.1, "200 K": 15.4, "298 K": 22.9, "600 K": 38.6, "1000 K": 50.9}, "isochoric_heat_capacity_J_per_K_mol_atoms": {"50 K": 3.8, "100 K": 9.7, "200 K": 17.1, "298 K": 20.5, "600 K": 23.6, "1000 K": 24.5}, "isochoric_specific_heat_at_298_K_J_per_g_K": 0.398, "mean_on_site_force_constant_N_per_m": {"Ba": 106, "Y": 237, "Fe": 418, "O": 152}, "rms_displacement_along_one_axis_at_298_K_Å": {"Ba": 0.076, "Y": 0.06, "Fe": 0.053, "O": 0.084}, "rms_displacement_along_one_axis_at_0_K_Å": {"Ba": 0.035, "Y": 0.033, "Fe": 0.034, "O": 0.059}}, "ground_state": {"method": "r²SCAN+U", "program": "dft", "energy_above_hull_meV_per_atom": 13, "magnetic_order": "antiferromagnetic"}, "notes_on_the_results": {"notes": ["The optical frequencies at Γ are without the shift of the longitudinal modes, which takes none above the highest.", "The zone's boundary is listed only where a wave doubles the cell. The softest mode there has 85% of its kinetic energy on Ba and 12% on Y, and moves the atoms mostly across the wavevector. Ba moves furthest.", "The forces are those of its calculated antiferromagnetic order at 0 K.", "The remaining notes are on the crystal's structure and ground state.", "In rougher runs, whose k-points may differ, another magnetic order lies only 0.7 meV per Fe above the one that is given, and has a gap in r²SCAN+U that is about 0.5 eV wider."]}, "run_times": {"this_property": ["r²SCAN+U single point, 30 runs (spin-polarised): from 26 s (20 atoms, 256 k-points) to 2.5 min (40 atoms, 128 k-points) on 16 vCPUs (AMD EPYC), summing to 46 min.", "PBEsol+U single point, 2 runs (20 atoms, spin-polarised): 11 s (36 k-points) and 22 s (150 k-points) on 4 vCPUs (AMD EPYC).", "PBEsol+U single point (20 atoms, 256 k-points, spin-polarised): 14 s on 16 vCPUs (AMD EPYC).", "PBEsol+U relaxation (20 atoms, 64 k-points, spin-polarised, 5 steps): 9 s on 16 vCPUs (AMD EPYC).", "PBEsol+U single point with band energies (20 atoms, 150 k-points, bands at 63 k-points, spin-polarised): 15 s on 16 vCPUs (AMD EPYC).", "PBEsol+U single point with band energies (20 atoms, 150 k-points, bands at 6 k-points, spin-polarised): 23 s on 4 vCPUs (AMD EPYC).", "PBEsol+U DFPT permittivity and Born charges with their ground state (20 atoms, 96 k-points, 245-point k-mesh for the density and further k-points of its own for the field's response, spin-polarised): 1.9 min on 16 vCPUs (AMD EPYC).", "phonopy, phonon spectrum and thermal properties from given force constants (10 atoms): 3 s on 4 vCPUs (AMD EPYC).", "phonopy, phonon density of states from given force constants (10 atoms): 2 s on 4 vCPUs (AMD EPYC).", "phonopy, phonon dispersion from given force constants (10 atoms): 1 s on 4 vCPUs (AMD EPYC).", "Together these used 13 vCPU-hours."]}}